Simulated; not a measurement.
{"series": "Ta adatoms on W(110), under strain", "what_changes": "the biaxial strain", "about": "These values are gathered from the members' own records, and the series may have further members that aren't given here. A pair of members is compared in the methods that have both. The methods disagree on it if two put it in opposite orders, each by more than any stated margin, and it's otherwise too close to tell if one is within that margin. Signs are counted likewise. A percentage is null where the mean size is within the margin. Agreement between methods doesn't show that they're right.", "quantities": [{"quantity": "barrier for hopping, in the easiest direction, in eV", "methods_and_checks": [{"for": ["3% of biaxial compression", "1.5% of biaxial compression", "1.5% of biaxial tension", "3% of biaxial tension"], "about": "Plane-wave PAW in the DFT code. Sites and paths were searched on a learned potential that was corrected to each member's first method, and were converged in every semilocal one, while any hybrid's values are single points. A barrier for hopping is the highest saddle on the lowest route that was found from the adatom's lowest site to a copy of it, less that site's energy. On flat faces, mostly of metals, r²SCAN+rVV10's barriers have a median error of 26% against 87 measurements, which misses our mark of 20%. No strained, capped, alloyed or partly covered metal was among them."}, {"for": ["no strain"], "about": "Plane-wave PAW in the DFT code. Sites and paths were searched on a learned potential that was corrected to each member's first method, and were converged in every semilocal one, while any hybrid's values are single points. A barrier for hopping is the highest saddle on the lowest route that was found from the adatom's lowest site to a copy of it, less that site's energy. On flat faces, mostly of metals, r²SCAN+rVV10's barriers have a median error of 26% against 87 measurements, which misses our mark of 20%."}], "members": [{"member": "3% of biaxial compression", "r²SCAN+rVV10": 0.711, "PBEsol": 0.71, "RPBE": 0.688}, {"member": "1.5% of biaxial compression", "r²SCAN+rVV10": 0.724, "PBEsol": 0.727, "RPBE": 0.699}, {"member": "no strain", "r²SCAN+rVV10": 0.742, "PBEsol": 0.75, "RPBE": 0.718}, {"member": "1.5% of biaxial tension", "r²SCAN+rVV10": 0.768, "PBEsol": 0.779, "RPBE": 0.742}, {"member": "3% of biaxial tension", "r²SCAN+rVV10": 0.798, "PBEsol": 0.815, "RPBE": 0.771}], "agreement": {"margin": 0.02, "all methods": {"on_each_member's_sign": {"agree": 5, "disagree": 0}, "on_each_pair's_order": {"agree": 8, "disagree": 0, "too_close_to_tell": 2}}, "PBEsol against r²SCAN+rVV10": {"on_each_member's_sign": {"agree": 5, "disagree": 0}, "on_each_pair's_order": {"agree": 8, "disagree": 0, "too_close_to_tell": 2}, "mean_difference": 0.0076, "mean_absolute_difference_as_percent_of_the_mean_size": 1.1, "mean_absolute_difference_in_changes_between_members_as_percent_of_their_mean_size": 20.2}, "RPBE against r²SCAN+rVV10": {"on_each_member's_sign": {"agree": 5, "disagree": 0}, "on_each_pair's_order": {"agree": 8, "disagree": 0, "too_close_to_tell": 2}, "mean_difference": -0.025, "mean_absolute_difference_as_percent_of_the_mean_size": 3.3, "mean_absolute_difference_in_changes_between_members_as_percent_of_their_mean_size": 4.6}}}, {"quantity": "adsorption energy, in eV", "methods_and_checks": ["Plane-wave PAW in the DFT code. Sites and paths were searched on a learned potential that was corrected to each member's first method, and were converged in every semilocal one, while any hybrid's values are single points. An adsorption energy is from the clean slab and the free atom, and is negative where the atom binds. Against 26 measured adsorption energies of metal atoms, nearly all on metals, r²SCAN+rVV10's median error is 26% (0.53 eV; always guessing the measured median gives 15%), and it binds too strongly in 21. That misses our mark of 10%."], "members": [{"member": "3% of biaxial compression", "r²SCAN+rVV10": -7.259, "PBEsol": -7.8, "RPBE": -6.587}, {"member": "1.5% of biaxial compression", "r²SCAN+rVV10": -7.385, "PBEsol": -7.916, "RPBE": -6.686}, {"member": "no strain", "r²SCAN+rVV10": -7.47, "PBEsol": -8.028, "RPBE": -6.774}, {"member": "1.5% of biaxial tension", "r²SCAN+rVV10": -7.557, "PBEsol": -8.13, "RPBE": -6.863}, {"member": "3% of biaxial tension", "r²SCAN+rVV10": -7.627, "PBEsol": -8.2, "RPBE": -6.92}], "agreement": {"margin": 0.02, "all methods": {"on_each_member's_sign": {"agree": 5, "disagree": 0}, "on_each_pair's_order": {"agree": 10, "disagree": 0}}, "PBEsol against r²SCAN+rVV10": {"on_each_member's_sign": {"agree": 5, "disagree": 0}, "on_each_pair's_order": {"agree": 10, "disagree": 0}, "mean_difference": -0.555, "mean_absolute_difference_as_percent_of_the_mean_size": 7.4, "mean_absolute_difference_in_changes_between_members_as_percent_of_their_mean_size": 12.8}, "RPBE against r²SCAN+rVV10": {"on_each_member's_sign": {"agree": 5, "disagree": 0}, "on_each_pair's_order": {"agree": 10, "disagree": 0}, "mean_difference": 0.694, "mean_absolute_difference_as_percent_of_the_mean_size": 9.3, "mean_absolute_difference_in_changes_between_members_as_percent_of_their_mean_size": 8.3}}}]}